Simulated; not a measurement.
{"formula": "LiAlSi", "space_group": "F-43m", "property": "second-order optical susceptibility", "method": {"name": "r²SCAN perturbation theory to third order, for the electrons at low frequency with the ions held", "program": "The DFT code, with our own scripts for the figures over directions", "known_error": "In our tests on CdTe, ZnGeP₂, GaAs and ZnO, whose gaps in r²SCAN are under 1.5 eV, the largest entries were 1.2, 1.2, 1.35 and 3.2 times those measured with infrared light (ZnO's by Zu et al., arXiv:2304.14532), and a smaller entry was far rougher."}, "notes": ["The response has local fields but no excitons, and keeps r²SCAN's own gap, which is about 0.3 eV on its k-mesh, though a mesh can miss the band edges.", "d is half of χ⁽²⁾, in Voigt's notation with x, y and z along a, b and c. Symmetry, and Kleinman's at low frequency, gives the entries that aren't listed, and all change sign in the inverted crystal.", "A powder's d is Kurtz and Perry's root mean square over orientations, which ignores phase matching. The largest d is a size, without its sign.", "Miller's ratio is the powder's d over the cube of the mean linear susceptibility.", "A direction in square brackets is a lattice vector's."], "caution": "The crystal's structure or ground state is in some doubt; see the notes after the results.", "structure": {"cell": {"a": 5.918}, "sites": [["Li", "4a", 0, 0, 0], ["Al", "4b", 0.5, 0.5, 0.5], ["Si", "4c", 0.25, 0.25, 0.25]], "relaxed_in": "r²SCAN", "starting_structure": "a measured one from the Crystallography Open Database"}, "values": {"powder_d_pm_per_V": 53.9, "largest_d_with_pump_and_harmonic_polarised_alike_pm_per_V": 73.7, "light_polarised_for_that_d": "along [111]", "d_pm_per_V": {"d14": -63.8}, "refractive_index": 3.639, "miller_ratio_pm_per_V": 0.029}, "ground_state": {"method": "r²SCAN", "program": "dft", "energy_above_hull_meV_per_atom": 0, "magnetic_order": "none"}, "notes_on_the_results": {"notes": ["The remaining notes are on the crystal's structure and ground state.", "In r²SCAN, a gap as narrow as this crystal's is often half the real one, or less."]}, "run_times": {"this_property": ["r²SCAN DFPT Raman tensors and χ⁽²⁾ with their ground state (3 atoms, 6×6×6 k-mesh, 10×10×10 k-mesh for the density and further k-points of its own for the field's response): 35 s on 16 vCPUs (Intel Xeon)."]}}